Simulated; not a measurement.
{"formula": "FePt2Zn", "space_group": "Pmmm", "property": "magnetic moments under pressure", "method": {"name": "r²SCAN, from cells of slightly less and more volume with the shape and atoms relaxed, at 0 K", "program": "dft", "known_error": "In our tests of r²SCAN on three strongly magnetic metals, the net moment's fall with pressure was within 12% of the measured one in two of them, but three times too small in YFe₂, and in 29 crystals whose d ln m/d ln V was 1 or more, another meta-GGA found no magnetic order in half, and typically differed by a factor of two in the rest."}, "notes": ["The values leave out spin–orbit coupling.", "The remaining notes are on the crystal's structure and ground state.", "r²SCAN puts the magnetic metals Cr, Fe and Co too low in energy beside many of their compounds, so one that has been made can seem unstable, most of all where that element is among its competing phases.", "r²SCAN can give a metal moments that are too large, or that the real one lacks, and can choose the wrong order."], "caution": "The crystal's structure or ground state is in some doubt; see the notes after the results.", "values": {"log_moment_slope_with_log_volume": 0.26, "hydrostatic_bulk_modulus_GPa": 207}, "structure": {"cell": {"a": 2.786, "b": 3.58, "c": 5.647}, "sites": [["Fe", "1a", 0, 0, 0], ["Pt", "2t", 0.5, 0.5, 0.2483], ["Zn", "1c", 0, 0, 0.5]], "relaxed_in": "r²SCAN", "starting_structure": "a calculated one from the Alexandria database"}, "ground_state": {"method": "r²SCAN", "program": "dft", "energy_above_hull_meV_per_atom": 12, "magnetic_order": "ferromagnetic"}, "notes_on_the_results": {"notes": ["With 2% less and more volume (steps of 0.02 in ln V), and the shape and atoms relaxed, in the same magnetic order, the pressure changes by +4.35 and −3.93 GPa, which is a bulk modulus of 207 GPa. Each 1% of volume changes a by 0.30%, b by 0.35% and c by 0.34%.", "The integral of the spin density's size, which is 1.05 μB per atom, changes by −0.53% when squeezed and by +0.50% when stretched, so d ln m/d ln V is 0.26. The net moment changes by −0.014 and +0.013 μB per formula unit.", "The remaining notes are on the crystal's structure and ground state.", "Another structure of this formula, one from Alexandria in space group P4/mmm, lies 10 meV per atom below the crystal."]}, "run_times": {"this_property": ["r²SCAN relaxation in a fixed cell, 8 runs (4 atoms, 3,536 k-points, spin-polarised): from 19 s (1 step) to 32 s (3 steps) on 16 vCPUs (Intel Xeon), summing to 3.4 min."]}}